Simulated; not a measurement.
{"formula": "Y2Zn15Ga2", "space_group": "R-3m", "property": "orbital make-up of the electronic states", "method": {"name": "r²SCAN, with Löwdin's projections of the states", "program": "our DFT code", "known_error": "In our tests on 61 crystals, our DFT code and VASP agreed within 0.05 eV on a centre and 1 point on a share nine times in ten, but another choice of orbitals often changes a share by 10 to 60% of itself, and typically moves a centre by 0.1 eV, or by 0.3 for an early metal's d and 0.7 for a metal's p."}, "notes": ["Our DFT code projects the states on free atoms' orbitals, made orthogonal by Löwdin's method, and our own script averages over energy, so counts and shares are approximate.", "A shell's centre is the mean energy of the middle 80% of its filled states, over all its element's atoms, and its marks are the means around their 10% and 90% points. Its count includes its share of the bonds, so a formally empty shell has one too.", "In our tests against measurement (in arXiv:1505.05245 and arXiv:2007.11150), r²SCAN put the d states of Zn and Cd 1.6 to 3.2 eV too high.", "Energies are from the Fermi level, and states are counted down to −17 eV. A shell may have gaps between its marks, so its centre is a mean and needn't be a level. Weight in a distant band can pull a mark far out, and the centre too.", "Densities of states are of both spins, and are converged to about 5%, except beside narrow peaks and in dips. Those at the Fermi level are averaged over about 0.1 eV, so beside a steep edge they take in its tail.", "The d shell of Y is wide enough to take in part of the neighbours' states, so its weight in the filled states and at the Fermi level can be too high."], "caution": "Some of these results are doubtful; see the notes after them.", "structure": {"cell": {"a": 8.954, "c": 12.857}, "sites": [["Y", "6c", 0, 0, 0.3343], ["Zn", "9d", 0.5, 0, 0.5], ["Zn", "18f", 0.3066, 0, 0], ["Zn", "18h", 0.1611, 0.8389, 0.4895], ["Ga", "6c", 0, 0, 0.0986]], "relaxed_in": "r²SCAN", "starting_structure": "a calculated one from the Alexandria database"}, "values": {"filled_shells": {"Y 4d": {"electrons_per_atom": 3.0, "centre_eV": -2.45, "lower_mark_eV": -7.0, "upper_mark_eV": -0.6}, "Zn 3d": {"electrons_per_atom": 10.0, "centre_eV": -8.04, "lower_mark_eV": -8.7, "upper_mark_eV": -7.5}, "Ga 4s": {"electrons_per_atom": 1.4, "centre_eV": -7.01, "lower_mark_eV": -10.6, "upper_mark_eV": -2.9}, "Ga 4p": {"electrons_per_atom": 3.2, "centre_eV": -4.01, "lower_mark_eV": -8.8, "upper_mark_eV": -1.1}}, "states_at_the_fermi_level_per_eV_per_atom": 0.21, "mean_states_per_eV_per_atom_in_ranges_from_the_fermi_level": {"−1.5 to 0 eV": 0.27, "−0.3 to 0 eV": 0.2, "0 to 0.3 eV": 0.2, "0 to 1.5 eV": 0.27}, "shares_at_the_fermi_level_percent": {"Y 4d": 28, "Ga 4p": 9, "Zn 3d": 2, "Ga 4s": 2, "the rest": 58}, "states_at_the_fermi_level_per_eV_per_atom_of_its_element": {"Y 4d": 0.56, "Zn 3d": 0.006, "Ga 4s": 0.041, "Ga 4p": 0.19}}, "ground_state": {"method": "r²SCAN", "program": "our DFT code", "energy_above_hull_meV_per_atom": 11, "magnetic_order": "none"}, "notes_on_the_results": {"notes": ["Within 1.5 eV of the Fermi level the density of states, per eV and atom and averaged over about 0.1 eV, is highest (0.43) at the upper end of that range. Within 1.5 eV of the Fermi level it is lowest (0.17) at −0.35 eV.", "The rest of the states lies in shells that aren't named, such as most elements' outer s, or in no orbital, as between the atoms. At the Fermi level it is so large that the named shells are a poor description. Most metals' empty p shells aren't projected on, so their neighbours' counts and shares take in part of that weight."]}, "run_times": {"this_property": ["Our DFT code, r²SCAN single point with density of states (19 atoms, 6×6×6 k-mesh, 10×10×10 k-mesh for the density of states): 46 s on 16 vCPUs (AMD EPYC)."]}}